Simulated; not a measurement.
{"formula": "Y2CuIn3", "space_group": "Cm", "property": "magnetic ground state among collinear orders", "method": {"name": "r²SCAN", "program": "dft", "known_error": "On metals with no moment on V to Ni or in an f shell in our tests, it told rightly whether a magnet has a net moment or is an antiferromagnet in 4 of 7, gave moments to 7 of 18 that have no magnetic order, and made weak magnets' moments several times too large. Its competing phases and elements may have used any of our builds. Put on one zero, their energies agreed within 0.13 meV per atom in nine of ten, but about one magnetic run in fifty ended in another state."}, "notes": ["The moments are spins alone, and a site's is that within a sphere whose radius is about 0.4 of its atom's shortest bond.", "A label such as Y1 counts that element's sites, in the structure's order.", "The polarisation is averaged over about 0.1 eV."], "caution": "Some of these results are doubtful; see the notes after them.", "values": {"magnetic_order": "ferromagnetic", "kind_of_order_is_decided_in_this_method": true, "net_moment_μB_per_formula_unit": 0.56, "magnetisation_T": 0.047, "site_moments_μB": {"Y1": 0.12, "Y2": 0.12}, "spin_polarisation_at_fermi_level_percent": 18, "list_of_orders": [{"order": "parallel spins", "energy_meV_per_magnetic_atom": 0}, {"order": "no moments", "energy_meV_per_magnetic_atom": 4.0}]}, "structure": {"cell": {"a": 10.888, "b": 4.706, "c": 7.361, "beta": 131.69}, "sites": [["Y", "2a", 0, 0, 0], ["Y", "2a", 0.0598, 0, 0.5554], ["Cu", "2a", 0.3512, 0, 0.5378], ["In", "2a", 0.3635, 0, 0.1649], ["In", "2a", 0.6665, 0, 0.9285], ["In", "2a", 0.708, 0, 0.4193]], "relaxed_in": "r²SCAN", "starting_structure": "a calculated one from the Alexandria database"}, "ground_state": {"method": "r²SCAN", "program": "dft", "energy_above_hull_meV_per_atom": 33}, "notes_on_the_results": {"notes": ["By their coarse meshes of k-points, the list's energies can be several meV off.", "Another structure of this formula, one built by analogy with a form of Y₂CuGa₃, in space group P3m1, lies 26 meV per atom below the crystal.", "DFT often gives a metal weak moments that the real one lacks, so this one's may not be real.", "This is the lowest state found from seven collinear starts. The list's distances and energies, per Y, are from rougher runs with fewer k-points, on the structure relaxed from parallel spins. With the full k-points, and relaxed only where that promised a gain, the best other state lies 6.6 meV per Y higher."]}}